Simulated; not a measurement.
{"formula": "Nb3Sb2Te5", "space_group": "I-43m", "property": "second-order optical susceptibility", "method": {"name": "r²SCAN perturbation theory to third order, for the electrons at low frequency with the ions held", "program": "The DFT code, with our own scripts for the figures over directions", "known_error": "In our tests on CdTe, ZnGeP₂, GaAs and ZnO, whose gaps in r²SCAN are under 1.5 eV, the largest entries were 1.2, 1.2, 1.35 and 3.2 times those measured with infrared light (ZnO's by Zu et al., arXiv:2304.14532), and a smaller entry was far rougher."}, "notes": ["The response has local fields but no excitons, and keeps r²SCAN's own gap, which is about 1.3 eV on its k-mesh, though a mesh can miss the band edges.", "d is half of χ⁽²⁾, in Voigt's notation with x, y and z along a, b and c. Symmetry, and Kleinman's at low frequency, gives the entries that aren't listed, and all change sign in the inverted crystal.", "A powder's d is Kurtz and Perry's root mean square over orientations, which ignores phase matching. The largest d is a size, without its sign.", "A direction in square brackets is a lattice vector's.", "The values leave out spin–orbit coupling."], "caution": "The crystal's structure or ground state is in some doubt; see the notes after the results.", "structure": {"cell": {"a": 9.892}, "sites": [["Nb", "12e", 0.3429, 0, 0], ["Sb", "8c", 0.1659, 0.1659, 0.1659], ["Te", "8c", 0.3368, 0.3368, 0.3368], ["Te", "12d", 0.25, 0.5, 0]], "relaxed_in": "r²SCAN", "starting_structure": "a calculated one from the Materials Project"}, "values": {"powder_d_pm_per_V": 9.57, "largest_d_with_pump_and_harmonic_polarised_alike_pm_per_V": 13.1, "light_polarised_for_that_d": "along [111]", "d_pm_per_V": {"d14": 11.3}, "refractive_index": 4.648, "miller_ratio_pm_per_V": 0.001}, "ground_state": {"method": "r²SCAN", "program": "dft", "energy_above_hull_meV_per_atom": 6, "magnetic_order": "none"}, "notes_on_the_results": {"notes": ["Miller's ratio is the powder's d over the cube of the mean linear susceptibility. The run bounds its own numerical error at 0.16 pm/V in an entry of d.", "The remaining notes are on the crystal's structure and ground state.", "Without spin–orbit coupling, a narrow gap in r²SCAN of a compound of Sb, Te, Hg or Tl can be too wide as well as too narrow."]}, "run_times": {"this_property": ["r²SCAN DFPT Raman tensors and χ⁽²⁾ with their ground state (20 atoms, 3×3×3 k-mesh, 5×5×5 k-mesh for the density and further k-points of its own for the field's response): 9.1 min on 16 vCPUs (Intel Xeon)."]}}